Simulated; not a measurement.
{"material": "amorphous HfO₂", "defect": "Ge in place of Hf", "method": "These results are calculated by density functional theory, in the hybrid HSE06 unless a key names another functional. The film is modelled by 6 periodic cells, with no surface, which were chosen from 12 for a low energy and a wide gap. First the learned potential PET-MAD-S 1.6 quenched them from the melt at about 70 K/ps, with springs to keep hot anions from pairing. r²SCAN then aged each by keeping whichever of over 100 local disturbances lowered it, and r²SCAN+rVV10 relaxed it to zero stress. Plain r²SCAN then relaxed its atoms once more. Each site is a random Hf atom of a cell. The film only relaxes about the defect, and isn't melted or annealed with it, so an impurity that was there during growth may be bonded otherwise. Our plane-wave PAW DFT code relaxed each charge at fixed volume and spin, first in r²SCAN (500 eV) from distorted starts and from the neighbouring charges' structures, and then in HSE06 (450 eV) from the best of those, at Γ. Spin–orbit coupling and zero-point motion are left out. Charged cells have Kumagai and Oba's correction, and vertical levels that of Gake et al., both in our own code, with the film's dielectric constants from perturbation theory in r²SCAN, at Γ in one to three of its cells.", "known_error": "In our tests, mostly on vacancies, H and main-group guests in oxides and nitrides, a site's thermodynamic level in HSE06 moved by 0.05 eV in VASP at the same structures (root mean square), by 0.2 in a cell four times as large, and by 0.2 with 60% more starts, which moved a mean of six sites by 0.1. Most hardly moved, and a few by 1 eV or more. Those starts moved HSE06's vertical levels by 0.4 eV, and formation energies in both HSE06 and r²SCAN by 0.2, apart from two sites in Si₃N₄. Where we compared them, HSE06's gaps of such cells lay from about 1.5 eV under measured ones (SiO₂ and AlN) to about 1 over (Nb₂O₅), so whether a level near an edge is in a real film's gap isn't settled.", "check_against_measurements": "In HSE06, eleven vertical levels in amorphous oxides were 0.9 eV from measured absorption, photoemission and detrapping energies (root mean square), which misses our bar of 0.6, though an absorption also has the attraction that these leave out. The error in a change was 1.2 eV, against 2.1 for predicting none. HSE06's thermodynamic levels in two silicate glasses failed against redox potentials in melts: under 80% of pairs were in order, and changes were worse than predicting none. A melt compensates each charge and these cells don't, and the errors follow the defect's charge, by about 1 eV for each unit.", "definitions": "A level is the Fermi level at which two relaxed charges are equal in energy, whatever barrier lies between them. A vertical level keeps the atoms of its first charge, and has no attraction between electron and hole. Each method's edges are its own highest filled and lowest empty levels of the same cell with nothing added. They can be tail states, and they and the film's own traps can lie on the miscoordinated atoms that a fast quench leaves. U is the level at which a charge gains an electron less that at which it loses one. It is given only at sites where every carrier is on or beside the defect, and the spin on the Ge changes in both steps with no bond between anions made or broken, so its mean needn't be the difference of the mean levels. A carrier counts as spread if under about half of it lies in a sphere of 15 atoms' volume. So small a cell can't hold a shallow, hydrogen-like state. A state with no unpaired electron is spin-restricted. Each method has its own state of each charge, which is the lowest that it found, except that one with a spread carrier has to be 0.7 eV lower to count, and one with a carrier trapped elsewhere 0.5 eV. Charges that weren't tried can be lower, as the film itself can trap further carriers. A bond is any contact within 0.45 Å of the covalent radii's sum that no third atom bridges at over 80°. Formation energies have the Fermi level at the method's own valence edge, and exchange atoms with Ge and hcp Hf. They leave out what the glass itself gained, where undoing the defect shows a gain. If the Ge held all the change, its formal valence would be the charge plus 4. An atom's spin or share is that in its Voronoi cell.", "charges_tried": ["+1", "0", "−1", "−2"], "site": "4 of 6", "place_angstrom": [6.2, 4.93, 4.94], "bonds_of_the_Hf_that_was_there_in_r2scan": "O at 2.06, O at 2.14, O at 2.15, O at 2.17, O at 2.20, O at 2.21, O at 2.22 Å", "the_host_cells_atoms_by_number_of_bonds_in_r2scan": {"Hf": {"5": 1, "6": 12, "7": 23}, "O": {"2": 1, "3": 48, "4": 23}}, "structure_before_relaxing_made_from_the_r2scan_host": {"lattice_angstrom": [[10.731, 0.354, -0.204], [0.352, 11.184, -0.263], [-0.196, -0.263, 11.079]], "positions_angstrom": {"Hf1": [8.15, 4.39, 10.36], "Hf2": [6.52, 8.17, 0.96], "Hf3": [5.05, 9.75, 4.28], "Hf4": [5.68, 4.62, 1.51], "Hf5": [9.13, 2.59, 6.93], "Hf6": [9.93, 0.0, 9.22], "Hf7": [9.82, 0.9, 3.98], "Hf8": [9.76, 9.43, 1.29], "Hf9": [4.0, 7.22, 2.78], "Hf10": [4.37, 0.43, 7.4], "Hf11": [1.1, 4.89, 3.71], "Hf12": [6.21, 9.71, 9.57], "Hf13": [2.88, 9.16, 7.96], "Hf14": [6.88, 1.65, 9.15], "Hf15": [8.8, 4.62, 2.67], "Hf16": [0.75, 5.02, 8.54], "Hf17": [2.84, 2.95, 1.49], "Hf18": [4.22, 3.53, 9.6], "Hf19": [8.93, 1.56, 1.19], "Hf20": [5.09, 0.73, 1.25], "Hf21": [7.72, 10.66, 6.11], "Hf22": [0.79, 6.07, 0.69], "Hf23": [3.02, 6.62, 5.92], "Hf24": [1.5, 8.84, 3.81], "Hf25": [3.48, 6.77, 10.52], "Hf26": [1.32, 0.41, 6.57], "Hf27": [8.81, 7.66, 9.38], "Hf28": [3.44, 3.35, 5.3], "Hf29": [8.58, 8.11, 4.08], "Hf30": [6.67, 1.88, 3.67], "Hf31": [9.03, 5.56, 6.01], "Hf32": [1.25, 0.03, 1.23], "Hf33": [10.7, 8.42, 6.75], "Hf34": [1.67, 1.64, 9.66], "Hf35": [5.88, 6.75, 8.15], "O36": [5.63, 9.95, 0.49], "O37": [5.1, 6.67, 1.01], "O38": [7.47, 6.11, 9.5], "O39": [10.81, 1.42, 2.28], "O40": [2.19, 3.48, 8.79], "O41": [7.95, 0.95, 5.09], "O42": [9.07, 11.05, 2.36], "O43": [10.54, 1.93, 5.62], "O44": [8.76, 2.49, 3.21], "O45": [7.03, 6.04, 6.59], "O46": [2.13, 6.72, 3.82], "O47": [0.91, 9.97, 7.49], "O48": [4.83, 2.74, 2.04], "O49": [7.5, 5.55, 1.09], "O50": [7.88, 6.13, 4.14], "O51": [3.53, 10.28, 5.97], "O52": [2.49, 0.38, 8.3], "O53": [5.38, 7.78, 9.98], "O54": [5.5, 0.1, 5.78], "O55": [1.67, 4.58, 1.75], "O56": [1.22, 2.21, 0.44], "O57": [6.34, -0.13, 8.14], "O58": [2.55, 7.16, 1.2], "O59": [5.06, 2.26, 8.2], "O60": [8.18, 8.28, 2.1], "O61": [4.12, 7.58, 7.42], "O62": [6.98, 1.55, 1.65], "O63": [10.22, 4.3, 7.11], "O64": [2.44, 3.2, 3.6], "O65": [2.91, 1.73, 6.24], "O66": [9.73, 9.28, 8.5], "O67": [1.78, 5.71, 10.11], "O68": [10.23, 11.03, 0.0], "O69": [3.05, 0.75, 1.72], "O70": [9.72, 6.76, 7.74], "O71": [7.91, 3.78, 5.74], "O72": [10.1, 5.19, 10.02], "O73": [3.5, 1.85, 10.62], "O74": [8.49, 0.78, 7.7], "O75": [9.36, 9.54, 5.64], "O76": [4.84, 5.41, 3.28], "O77": [4.58, 10.01, 8.48], "O78": [1.73, 8.3, 5.84], "O79": [1.09, 10.66, 4.57], "O80": [3.34, 9.27, 3.18], "O81": [6.86, 3.97, 3.11], "O82": [3.91, 4.5, 0.41], "O83": [5.89, 0.49, 10.49], "O84": [5.64, 8.46, 2.71], "O85": [1.08, 9.51, 1.84], "O86": [5.39, 2.95, 4.89], "O87": [10.1, 4.61, 4.29], "O88": [6.19, 3.38, 10.49], "O89": [7.15, 8.39, 8.21], "O90": [10.33, 7.99, -0.09], "O91": [2.65, 8.36, 9.71], "O92": [4.42, 7.64, 4.81], "O93": [6.98, 9.12, 4.89], "O94": [10.78, 1.75, 8.21], "O95": [1.06, -0.29, 10.27], "O96": [4.49, 5.06, 6.08], "O97": [8.91, 12.51, 9.95], "O98": [8.02, 9.16, -0.31], "O99": [4.52, 5.47, 9.13], "O100": [-0.42, 8.39, 3.39], "O101": [1.52, 6.6, 7.56], "O102": [5.43, 0.21, 3.24], "O103": [2.0, 4.79, 5.6], "O104": [8.94, 3.34, 11.97], "O105": [10.29, 6.02, 2.15], "O106": [8.04, 3.32, 8.59], "O107": [10.03, 7.14, 5.25], "Ge108": [6.2, 4.93, 4.94]}}, "gap_in_hse06_ev": 5.55, "gap_in_r2scan_ev": 4.42, "levels": [{"charges": "+1/0", "above_valence_edge_in_hse06_ev": 1.03, "below_conduction_edge_in_hse06_ev": 4.52, "above_valence_edge_in_r2scan_ev": 0.35, "notes_on_hse06": ["Here a carrier lies mainly on the film's atoms beyond the defect's first neighbours at charge +1, in a trap that the film has anyway or that the defect made."]}, {"charges": "0/−1", "above_valence_edge_in_hse06_ev": 3.59, "below_conduction_edge_in_hse06_ev": 1.96, "above_valence_edge_in_r2scan_ev": 2.77}, {"charges": "−1/−2", "above_valence_edge_in_hse06_ev": 3.02, "below_conduction_edge_in_hse06_ev": 2.53, "above_valence_edge_in_r2scan_ev": 2.29}, {"charges": "0/−2", "above_valence_edge_in_hse06_ev": 3.31, "below_conduction_edge_in_hse06_ev": 2.24, "above_valence_edge_in_r2scan_ev": 2.53}], "vertical_levels": [{"from_charge": "−1", "to_charge": "0", "above_valence_edge_in_hse06_ev": 1.54, "below_conduction_edge_in_hse06_ev": 4.01}, {"from_charge": "−1", "to_charge": "−2", "above_valence_edge_in_hse06_ev": 4.39, "below_conduction_edge_in_hse06_ev": 1.16}, {"from_charge": "−2", "to_charge": "−1", "above_valence_edge_in_hse06_ev": 1.68, "below_conduction_edge_in_hse06_ev": 3.87}], "u_by_charge_in_hse06_ev": {"−1": -0.57}, "states_in_hse06": [{"charge": "+1", "unpaired_electrons": 1, "carriers": "some trapped elsewhere in the film", "lowest_of_the_charges_tried_at_fermi_levels": "below 1.03 eV", "formation_energy_in_r2scan_ev": 6.94, "correction_included_in_hse06_ev": -0.13, "bonds_of_the_added_Ge": "O at 1.82, O at 1.85, O at 1.86, O at 1.88, O at 1.90 Å", "atoms_with_most_spin": [{"atom": "O92", "spin": 0.67, "from_the_added_atom_angstrom": 4.1, "bonds": "Hf at 2.18, Hf at 2.20, Hf at 2.23 Å"}, {"atom": "O80", "spin": 0.32, "from_the_added_atom_angstrom": 6.1, "bonds": "Hf at 2.01, Hf at 2.13, Hf at 2.16 Å"}], "other_minima": [{"uncorrected_energy_over_this_in_hse06_ev": 0.15, "unpaired_electrons": 1}], "unpaired_electrons_tried_in_either_method": [1], "starts": {"HSE06": 3, "r²SCAN": 9}, "largest_force_ev_per_angstrom": 0.038, "relaxed_positions_of_atoms_that_moved_over_0.15_angstrom": {"Hf4": [5.52, 4.64, 1.91], "Hf5": [9.29, 2.6, 7.08], "Hf9": [3.84, 7.27, 2.63], "Hf10": [4.41, 0.53, 7.3], "Hf13": [2.96, 9.2, 7.71], "Hf15": [8.68, 4.66, 2.78], "Hf18": [4.33, 3.5, 9.71], "Hf19": [8.76, 1.6, 1.16], "Hf24": [1.38, 8.83, 3.91], "Hf25": [3.42, 6.88, 10.42], "Hf28": [3.6, 3.28, 4.85], "Hf34": [1.81, 1.56, 9.71], "O38": [7.44, 6.13, 9.65], "O39": [10.63, 1.52, 2.21], "O40": [2.26, 3.42, 8.94], "O41": [7.96, 0.81, 5.01], "O42": [8.9, 11.16, 2.25], "O44": [8.56, 2.54, 3.23], "O45": [7.01, 5.78, 6.64], "O48": [4.57, 2.79, 2.81], "O49": [7.34, 5.42, 1.3], "O50": [8.07, 6.2, 4.2], "O55": [1.77, 4.7, 1.74], "O58": [2.48, 7.33, 1.09], "O61": [4.21, 7.47, 7.29], "O62": [6.69, 1.94, 1.67], "O64": [2.05, 3.03, 3.53], "O65": [2.99, 1.79, 6.03], "O71": [8.03, 3.7, 5.87], "O73": [3.64, 1.69, 10.74], "O75": [9.33, 9.43, 5.75], "O76": [4.29, 5.42, 3.22], "O77": [4.64, 10.03, 8.34], "O78": [1.83, 8.27, 5.95], "O80": [3.26, 9.23, 3.31], "O81": [6.68, 4.19, 3.66], "O82": [4.07, 4.23, 0.57], "O83": [6.13, 0.42, 10.55], "O85": [1.03, 9.61, 1.96], "O86": [5.6, 2.74, 5.35], "O88": [6.29, 3.31, 10.36], "O91": [2.58, 8.32, 9.42], "O92": [4.26, 7.84, 4.72], "O96": [4.65, 4.97, 5.82], "O101": [1.58, 6.34, 7.44], "O103": [2.2, 4.69, 5.4], "O107": [10.17, 7.16, 5.26], "Ge108": [6.36, 4.43, 5.51]}}, {"charge": "0", "unpaired_electrons": 0, "lowest_of_the_charges_tried_at_fermi_levels": "above 1.03 eV and below 3.31 eV", "formation_energy_in_r2scan_ev": 7.29, "bonds_of_the_added_Ge": "O at 1.81, O at 1.84, O at 1.87, O at 1.89, O at 1.89 Å", "unpaired_electrons_tried_in_either_method": [0], "starts": {"HSE06": 1, "r²SCAN": 10}, "largest_force_ev_per_angstrom": 0.035, "relaxed_positions_of_atoms_that_moved_over_0.15_angstrom": {"Hf4": [5.5, 4.64, 1.94], "Hf5": [9.29, 2.6, 7.1], "Hf9": [3.85, 7.3, 2.69], "Hf13": [2.94, 9.18, 7.75], "Hf15": [8.69, 4.66, 2.79], "Hf17": [2.76, 2.93, 1.62], "Hf18": [4.32, 3.49, 9.72], "Hf19": [8.75, 1.61, 1.16], "Hf23": [3.13, 6.56, 5.82], "Hf28": [3.6, 3.3, 4.86], "O38": [7.43, 6.13, 9.66], "O39": [10.62, 1.5, 2.22], "O40": [2.26, 3.43, 8.94], "O41": [7.94, 0.78, 5.01], "O42": [8.87, 11.18, 2.24], "O44": [8.56, 2.54, 3.24], "O45": [7.02, 5.77, 6.66], "O46": [1.99, 6.83, 3.79], "O48": [4.56, 2.78, 2.82], "O49": [7.33, 5.41, 1.31], "O50": [8.09, 6.19, 4.21], "O58": [2.49, 7.32, 1.11], "O62": [6.68, 1.95, 1.66], "O64": [2.04, 3.05, 3.55], "O65": [2.98, 1.79, 6.03], "O71": [8.03, 3.68, 5.87], "O73": [3.63, 1.69, 10.72], "O75": [9.33, 9.42, 5.77], "O76": [4.23, 5.39, 3.22], "O78": [1.85, 8.28, 5.93], "O81": [6.67, 4.2, 3.67], "O82": [4.07, 4.23, 0.58], "O83": [6.13, 0.41, 10.56], "O86": [5.6, 2.7, 5.35], "O88": [6.29, 3.3, 10.36], "O91": [2.59, 8.35, 9.49], "O96": [4.67, 4.92, 5.88], "O100": [-0.51, 8.57, 3.43], "O101": [1.56, 6.4, 7.48], "O103": [2.24, 4.75, 5.39], "O107": [10.19, 7.15, 5.25], "Ge108": [6.37, 4.4, 5.53]}}, {"charge": "−1", "unpaired_electrons": 1, "carriers": "on or beside the defect", "formation_energy_in_r2scan_ev": 10.07, "correction_included_in_hse06_ev": 0.27, "bonds_of_the_added_Ge": "O at 1.85, O at 1.86, O at 1.89 Å", "atoms_with_most_spin": [{"atom": "Ge108", "spin": 0.49}], "other_minima": [{"uncorrected_energy_over_this_in_hse06_ev": 0.21, "unpaired_electrons": 1}], "unpaired_electrons_tried_in_either_method": [1], "starts": {"HSE06": 2, "r²SCAN": 16}, "largest_force_ev_per_angstrom": 0.047, "relaxed_positions_of_atoms_that_moved_over_0.15_angstrom": {"Hf3": [5.19, 9.85, 4.12], "Hf23": [2.89, 6.51, 5.95], "Hf31": [8.93, 5.48, 5.92], "O45": [6.9, 6.16, 6.51], "O71": [8.06, 3.68, 5.82], "O76": [4.49, 5.25, 3.08], "O80": [3.4, 9.12, 3.38], "O86": [5.28, 2.65, 4.85], "O92": [4.64, 7.2, 4.82], "Ge108": [5.76, 5.74, 5.07]}}, {"charge": "−2", "unpaired_electrons": 0, "carriers": "on or beside the defect", "lowest_of_the_charges_tried_at_fermi_levels": "above 3.31 eV", "formation_energy_in_r2scan_ev": 12.35, "correction_included_in_hse06_ev": 0.74, "bonds_of_the_added_Ge": "O at 1.98, O at 2.06, O at 2.10 Å", "other_minima": [{"uncorrected_energy_over_this_in_hse06_ev": 0.06, "unpaired_electrons": 0}], "unpaired_electrons_tried_in_either_method": [0, 2], "starts": {"HSE06": 2, "r²SCAN": 28}, "largest_force_ev_per_angstrom": 0.042, "relaxed_positions_of_atoms_that_moved_over_0.15_angstrom": {"Hf3": [5.18, 9.84, 4.1], "Hf23": [2.93, 6.5, 5.93], "Hf31": [8.92, 5.49, 5.93], "O50": [8.07, 6.2, 4.06], "O71": [8.08, 3.67, 5.81], "O76": [4.34, 5.17, 2.95], "O80": [3.4, 9.15, 3.35], "O81": [6.82, 3.96, 2.93], "O86": [5.24, 2.66, 4.83], "O92": [4.54, 7.14, 4.79], "O96": [4.33, 4.94, 6.27], "Ge108": [5.79, 5.52, 5.05]}}]}